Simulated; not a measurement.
{"series": "Capture at the (0/-1) level of N_Ge in germanium, alone and with a neighbouring defect", "what_changes": "the neighbour", "about": "These values are gathered from the members' own records, and the series may have further members that aren't given here. A pair of members is compared in the methods that have both. The methods disagree on it if two put it in opposite orders, each by more than any stated margin, and it's otherwise too close to tell if one is within that margin. Signs are counted likewise. A percentage is null where the mean size is within the margin. Agreement between methods doesn't show that they're right.", "quantities": [{"quantity": "the level above the valence band, in eV", "methods_and_checks": ["DFT, in supercells of 120 to 224 sites, with the screened hybrid HSE06, r²SCAN with 1/ε∞ of exact exchange (DD-r²SCAN), the middle-range hybrid HISS and plain r²SCAN. Each has its own band edges and its own curves, along the line between the two charges' minima. A small v is a vacancy. HSE06's levels passed their lab check, missing 55 measured ones, mostly in Si, Ge and GaN, by 0.13 eV on average (10% of the gap), while HISS's and r²SCAN's failed it. HSE06's differences within a host missed by 0.14 eV, nearly their own mean size, its only three in oxides were about 0.4 eV too shallow, and no gate oxide or silicon nitride was checked."], "members": [{"member": "N_Ge", "note": "Its own record has further notes.", "HISS": 0.57, "r²SCAN": 0.2}, {"member": "N_Ge–v_Ge", "note": "Its own record has further notes."}, {"member": "B_Ge–N_Ge", "note": "Its own record has further notes.", "DD-r²SCAN": 0.48, "HISS": 0.78, "r²SCAN": 0.35}, {"member": "C_Ge–N_Ge", "HISS": 0.59, "r²SCAN": 0.19}, {"member": "N_Ge–O_i", "HISS": 0.58, "r²SCAN": 0.19}, {"member": "Al_Ge–N_Ge", "note": "-1 is never the stable charge. Its own record has further notes.", "DD-r²SCAN": 0.45, "HISS": 0.64, "r²SCAN": 0.35}, {"member": "N_Ge–Si_Ge", "note": "Its own record has further notes.", "DD-r²SCAN": 0.28, "HISS": 0.53}, {"member": "Ga_Ge–N_Ge", "note": "Its own record has further notes.", "DD-r²SCAN": 0.53, "HISS": 0.9}, {"member": "In_Ge–N_Ge", "note": "Its own record has further notes.", "HISS": 0.93}, {"member": "N_Ge–Sn_Ge", "note": "Its own record has further notes.", "DD-r²SCAN": 0.41, "HISS": 0.48}]}, {"quantity": "the mean of the two charges' relaxation energies, in eV", "methods_and_checks": ["DFT, in supercells of 120 to 224 sites, with the screened hybrid HSE06, r²SCAN with 1/ε∞ of exact exchange (DD-r²SCAN), the middle-range hybrid HISS and plain r²SCAN. Each has its own band edges and its own curves, along the line between the two charges' minima. A small v is a vacancy. These missed their lab check: 20 in HSE06, mostly in GaN, were too large by 0.17 eV on average (53% of their mean), as an offset and not a factor, though changes within a host were good to 28%."], "members": [{"member": "N_Ge", "note": "Its own record has further notes. HSE06's, DD-r²SCAN's and r²SCAN's rest on an extended curve."}, {"member": "N_Ge–v_Ge", "note": "Its own record has further notes."}, {"member": "B_Ge–N_Ge", "note": "Its own record has further notes."}, {"member": "C_Ge–N_Ge"}, {"member": "N_Ge–O_i", "note": "HSE06's, DD-r²SCAN's and r²SCAN's rest on an extended curve."}, {"member": "Al_Ge–N_Ge", "note": "-1 is never the stable charge. Its own record has further notes. HSE06's, DD-r²SCAN's, HISS's and r²SCAN's rest on an extended curve."}, {"member": "N_Ge–Si_Ge", "note": "Its own record has further notes. r²SCAN's rests on an extended curve.", "DD-r²SCAN": 0.28, "HISS": 0.35}, {"member": "Ga_Ge–N_Ge", "note": "Its own record has further notes."}, {"member": "In_Ge–N_Ge", "note": "Its own record has further notes."}, {"member": "N_Ge–Sn_Ge", "note": "Its own record has further notes. HSE06's, DD-r²SCAN's and r²SCAN's rest on an extended curve."}]}, {"quantity": "the classical barrier to capturing an electron, in eV, where the level is in the gap and the curves give one under 2.5", "methods_and_checks": ["DFT, in supercells of 120 to 224 sites, with the screened hybrid HSE06, r²SCAN with 1/ε∞ of exact exchange (DD-r²SCAN), the middle-range hybrid HISS and plain r²SCAN. Each has its own band edges and its own curves, along the line between the two charges' minima. A small v is a vacancy. These missed their lab check: half of 16 in HSE06 were 0.12 to 2.3 eV where the measured activation energy is under 0.09, so a high one doesn't show that the real capture is slow."], "members": [{"member": "N_Ge", "note": "Its own record has further notes. HSE06's is not found, as the level stops moving. HISS's rests on an extended curve."}, {"member": "N_Ge–v_Ge", "note": "Its own record has further notes. HSE06's is not found, as the level stops moving."}, {"member": "B_Ge–N_Ge", "note": "Its own record has further notes. HSE06's and r²SCAN's rest on an extended curve."}, {"member": "C_Ge–N_Ge"}, {"member": "N_Ge–O_i", "note": "HSE06's and HISS's rest on an extended curve.", "DD-r²SCAN": 0.02, "HISS": 0.02, "r²SCAN": 0.0}, {"member": "Al_Ge–N_Ge", "note": "-1 is never the stable charge. Its own record has further notes. HSE06's, DD-r²SCAN's, HISS's and r²SCAN's rest on an extended curve.", "DD-r²SCAN": 0.0, "HISS": 0.01, "r²SCAN": 0.02}, {"member": "N_Ge–Si_Ge", "note": "Its own record has further notes. HSE06's, DD-r²SCAN's, HISS's and r²SCAN's rest on an extended curve.", "DD-r²SCAN": 0.04, "HISS": 0.04, "r²SCAN": 0.02}, {"member": "Ga_Ge–N_Ge", "note": "Its own record has further notes. HSE06's and HISS's rest on an extended curve."}, {"member": "In_Ge–N_Ge", "note": "Its own record has further notes. HSE06's and HISS's rest on an extended curve."}, {"member": "N_Ge–Sn_Ge", "note": "Its own record has further notes. HSE06's is not found, as the level stops moving. In HSE06 the carrier moves to other atoms on the way to the conduction band, and the curves follow it."}]}, {"quantity": "the classical barrier to capturing a hole, in eV, where the level is in the gap and the curves give one under 2.5", "methods_and_checks": ["DFT, in supercells of 120 to 224 sites, with the screened hybrid HSE06, r²SCAN with 1/ε∞ of exact exchange (DD-r²SCAN), the middle-range hybrid HISS and plain r²SCAN. Each has its own band edges and its own curves, along the line between the two charges' minima. A small v is a vacancy. These missed their lab check: half of 16 in HSE06 were 0.12 to 2.3 eV where the measured activation energy is under 0.09, so a high one doesn't show that the real capture is slow."], "members": [{"member": "N_Ge", "note": "Its own record has further notes. HSE06's, DD-r²SCAN's and HISS's rest on an extended curve.", "DD-r²SCAN": 0.0, "HISS": 0.02, "r²SCAN": 0.01}, {"member": "N_Ge–v_Ge", "note": "Its own record has further notes. HSE06's, DD-r²SCAN's and HISS's rest on an extended curve.", "HISS": 0.06}, {"member": "B_Ge–N_Ge", "note": "Its own record has further notes. HSE06's, DD-r²SCAN's, HISS's and r²SCAN's rest on an extended curve."}, {"member": "C_Ge–N_Ge", "note": "HSE06's, DD-r²SCAN's, HISS's and r²SCAN's rest on an extended curve.", "r²SCAN": 0.04}, {"member": "N_Ge–O_i", "note": "HSE06's, DD-r²SCAN's, HISS's and r²SCAN's rest on an extended curve.", "DD-r²SCAN": 0.0, "HISS": 0.02, "r²SCAN": 0.01}, {"member": "Al_Ge–N_Ge", "note": "-1 is never the stable charge. Its own record has further notes.", "DD-r²SCAN": 0.0, "HISS": 0.01, "r²SCAN": 0.01}, {"member": "N_Ge–Si_Ge", "note": "Its own record has further notes. HSE06's, DD-r²SCAN's and HISS's rest on an extended curve.", "DD-r²SCAN": 0.0, "HISS": 0.02, "r²SCAN": 0.02}, {"member": "Ga_Ge–N_Ge", "note": "Its own record has further notes. DD-r²SCAN's rests on an extended curve."}, {"member": "In_Ge–N_Ge", "note": "Its own record has further notes. HSE06's rests on an extended curve."}, {"member": "N_Ge–Sn_Ge", "note": "Its own record has further notes. HSE06's, DD-r²SCAN's, HISS's and r²SCAN's rest on an extended curve.", "DD-r²SCAN": 0.01}]}]}